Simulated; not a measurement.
{"formula": "SrMg2Ag2Sn2", "space_group": "R-3m", "property": "orbital make-up of the electronic states", "method": {"name": "r²SCAN, with Löwdin's projections of the states", "program": "our DFT code", "known_error": "In our tests on 61 crystals, our DFT code and VASP agreed within 0.05 eV on a centre and 1 point on a share nine times in ten, but another choice of orbitals often changes a share by 10 to 60% of itself, and typically moves a centre by 0.1 eV, or by 0.3 for an early metal's d and 0.7 for a metal's p."}, "notes": ["Our DFT code projects the states on free atoms' orbitals, made orthogonal by Löwdin's method, and our own script averages over energy, so counts and shares are approximate.", "A shell's centre is the mean energy of the middle 80% of its filled states, over all its element's atoms, and its marks are the means around their 10% and 90% points. Its count includes its share of the bonds, so a formally empty shell has one too.", "Energies are from the Fermi level, and states are counted down to −12 eV, or −17 for Sn 5s and Sn 5p. A shell may have gaps between its marks, so its centre is a mean and needn't be a level. Weight in a distant band can pull a mark far out, and the centre too.", "Densities of states are of both spins, and are converged to about 5%, except beside narrow peaks and in dips. Those at the Fermi level are averaged over about 0.1 eV, so beside a steep edge they take in its tail.", "The rest of the states lies in shells that aren't named, such as most elements' outer s, or in no orbital, as between the atoms. Most metals' empty p shells aren't projected on, so their neighbours' counts and shares take in part of that weight.", "The empty d shell of Sr is projected on for the shares, and not for the counts.", "The d shell of Sr is wide enough to take in part of the neighbours' states, so its weight at the Fermi level can be too high.", "These states are calculated without spin–orbit coupling, which would split Sn 5p."], "values": {"filled_shells": {"Ag 4d": {"electrons_per_atom": 9.8, "centre_eV": -5.36, "lower_mark_eV": -5.9, "upper_mark_eV": -4.5}, "Sn 5s": {"electrons_per_atom": 1.7, "centre_eV": -7.54, "lower_mark_eV": -8.9, "upper_mark_eV": -3.3}, "Sn 5p": {"electrons_per_atom": 4.0, "centre_eV": -2.31, "lower_mark_eV": -5.3, "upper_mark_eV": -0.8}}, "states_at_the_fermi_level_per_eV_per_atom": 0.23, "mean_states_per_eV_per_atom_in_ranges_from_the_fermi_level": {"−1.5 to 0 eV": 0.38, "−0.3 to 0 eV": 0.25, "0 to 0.3 eV": 0.22, "0 to 1.5 eV": 0.25}, "shares_at_the_fermi_level_percent": {"Sn 5p": 41, "Sr 4d": 24, "Ag 4d": 4, "Sn 5s": 1, "the rest": 29}, "states_at_the_fermi_level_per_eV_per_atom_of_its_element": {"Sr 4d": 0.4, "Ag 4d": 0.032, "Sn 5s": 0.01, "Sn 5p": 0.34}}, "structure": {"cell": {"a": 4.727, "c": 26.407}, "sites": [["Sr", "3a", 0, 0, 0], ["Mg", "6c", 0, 0, 0.1379], ["Ag", "6c", 0, 0, 0.4398], ["Sn", "6c", 0, 0, 0.2525]], "relaxed_in": "r²SCAN", "starting_structure": "a calculated one from the Alexandria database"}, "ground_state": {"method": "r²SCAN", "program": "our DFT code", "energy_above_hull_meV_per_atom": 8, "magnetic_order": "none"}, "notes_on_the_results": {"notes": ["Within 1.5 eV of the Fermi level the density of states, per eV and atom and averaged over about 0.1 eV, is highest (0.77) at −1.30 eV. It stays above half of that from −2.28 to −0.93 eV, which reaches beyond those 1.5 eV. Within 1.5 eV of the Fermi level it is lowest (0.19) at −0.45 eV."]}, "run_times": {"this_property": ["Our DFT code, r²SCAN single point with density of states, 2 runs (7 atoms, 9×9×9 k-mesh, 16×16×16 k-mesh for the density of states): 24 to 25 s each on 16 vCPUs (AMD EPYC).", "Of these, the runs added for the analysis of the shells (methods run: r²SCAN) used 6.7 vCPU-minutes.", "Of these, the runs added for the analysis of the Fermi level (methods run: r²SCAN) used 6.4 vCPU-minutes.", "A calculation may also rest on runs that weren't added for it."]}}